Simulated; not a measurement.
{"formula": "CsAsCl6", "space_group": "C2/c", "property": "band gap", "method": {"name": "HSE06, without phonons or spin–orbit coupling, but for the values that name the coupling", "program": "dft", "known_error": "In our tests on 150 semiconductors to which it gave 1 to 4 eV, HSE06 missed the measured gap by 0.3 eV on average, and was up to about 1 eV too narrow in ionic ones."}, "structure": {"cell": {"a": 11.855, "b": 6.292, "c": 12.053, "beta": 103.09}, "sites": [["Cs", "4e", 0, 0.1296, 0.25], ["As", "4c", 0.25, 0.25, 0], ["Cl", "8f", 0.0771, 0.3679, 0.8953], ["Cl", "8f", 0.1616, 0.0451, 0.5449], ["Cl", "8f", 0.2157, 0.4189, 0.1556]], "relaxed_in": "r²SCAN+rVV10", "starting_structure": "a calculated one from the Open Quantum Materials Database"}, "values": {"band_gap_eV": 2.57, "gap_type": "direct", "valence_top_at": "Γ", "conduction_bottom_at": "Γ", "least_direct_gap_eV": 2.57, "band_gap_with_spin_orbit_eV": 2.56}, "ground_state": {"method": "r²SCAN+rVV10", "program": "dft", "energy_above_hull_meV_per_atom": 0, "band_gap_eV": 1.6, "magnetic_order": "none"}, "notes_on_the_results": {"notes": ["The gap with spin–orbit coupling is HSE06's, less the 0.01 eV that the coupling takes from the gap in r²SCAN on this structure."]}, "run_times": {"this_property": ["HSE06 single point with band energies (16 atoms, 24 k-points, bands at 3 k-points): 29 s on 16 vCPUs (Intel Xeon).", "r²SCAN single point (16 atoms, 24 k-points): 16 s on 4 vCPUs (Intel Xeon).", "r²SCAN single point (16 atoms, 100 k-points): 10 s on 16 vCPUs (Intel Xeon).", "r²SCAN single point with band energies (16 atoms, 24 k-points, bands at 64 k-points): 12 s on 16 vCPUs (Intel Xeon).", "r²SCAN single point with band energies (16 atoms, 24 k-points, bands at 5 k-points): 16 s on 4 vCPUs (Intel Xeon).", "r²SCAN+SOC single point with band energies (16 atoms, 24 k-points, with a search for the band edges over many further k-points): 18 s on 16 vCPUs (Intel Xeon).", "Together these used 21 vCPU-minutes.", "Of these, the runs added for a study of the band edges with spin–orbit coupling (methods run: r²SCAN, r²SCAN+SOC) used 13 vCPU-minutes.", "A calculation may also rest on runs that weren't added for it."]}}